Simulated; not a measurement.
{"formula": "TlHfSe2F", "space_group": "P2_1/m", "property": "orbital make-up of the electronic states", "method": {"name": "r²SCAN+rVV10, with Löwdin's projections of the states", "program": "our DFT code", "known_error": "In our tests on 61 crystals, our DFT code and VASP agreed within 0.05 eV on a centre and 1 point on a share nine times in ten, but another choice of orbitals often changes a share by 10 to 60% of itself, and typically moves a centre by 0.1 eV, or by 0.3 for an early metal's d and 0.7 for a metal's p."}, "notes": ["Our DFT code projects the states on free atoms' orbitals, made orthogonal by Löwdin's method, and our own script averages over energy, so counts and shares are approximate.", "A shell's centre is the mean energy of the middle 80% of its filled states, over all its element's atoms, and its marks are the means around their 10% and 90% points. Its count includes its share of the bonds, so a formally empty shell has one too.", "What a shell has below the lowest energy that is counted, as in the 2s bands of N, O and F, is left out, so its count can be short.", "Energies are from the valence-band top, and states are counted down to −12 eV, or −17 for Tl 6s. A shell may have gaps between its marks, so its centre is a mean and needn't be a level. Weight in a distant band can pull a mark far out, and the centre too.", "The shares of the highest filled and the lowest empty state are means over any states that are degenerate with them. Those within 0.3 eV can differ, since a flatter band nearby can outweigh that state.", "The rest of the states lies in shells that aren't named, such as most elements' outer s, or in no orbital, as between the atoms. Most metals' empty p shells aren't projected on, so their neighbours' counts and shares take in part of that weight.", "These states are calculated without spin–orbit coupling, which would split Hf 5d, Se 4p and Tl 6p.", "The remaining notes are on the crystal's structure and ground state.", "The gap in r²SCAN+rVV10 is typically 20 to 30% too narrow, by our tests."], "caution": "The crystal's structure or ground state is in some doubt; see the notes after the results.", "structure": {"cell": {"a": 7.96, "b": 3.798, "c": 8.732, "beta": 112.5}, "sites": [["Tl", "2e", 0.1862, 0.25, 0.2825], ["Hf", "2e", 0.3312, 0.25, 0.8008], ["Se", "2e", 0.6231, 0.25, 0.3869], ["Se", "2e", 0.7002, 0.25, 0.9897], ["F", "2e", 0.0668, 0.25, 0.692]], "relaxed_in": "r²SCAN+rVV10", "starting_structure": "a calculated one from the Alexandria database"}, "values": {"filled_shells": {"Tl 6s": {"electrons_per_atom": 1.9, "centre_eV": -4.08, "lower_mark_eV": -6.3, "upper_mark_eV": -1.1}, "Tl 6p": {"electrons_per_atom": 0.6, "centre_eV": -3.08, "lower_mark_eV": -5.9, "upper_mark_eV": -0.9}, "Hf 5d": {"electrons_per_atom": 2.1, "centre_eV": -3.07, "lower_mark_eV": -5.7, "upper_mark_eV": -1.2}, "Se 4p": {"electrons_per_atom": 4.6, "centre_eV": -2.11, "lower_mark_eV": -4.2, "upper_mark_eV": -0.7}, "F 2p": {"electrons_per_atom": 5.5, "centre_eV": -5.43, "lower_mark_eV": -6.3, "upper_mark_eV": -4.1}}, "shares_within_0.3_eV_of_the_valence_band_top_percent": {"Se 4p": 83, "Tl 6s": 10, "Hf 5d": 3, "F 2p": 1, "Tl 6p": 1, "the rest": 2}, "shares_within_0.3_eV_of_the_conduction_band_bottom_percent": {"Hf 5d": 75, "Se 4p": 14, "Tl 6p": 3, "the rest": 8}, "shares_of_the_highest_filled_state_percent": {"Se 4p": 83, "Tl 6s": 12, "Tl 6p": 1, "Hf 5d": 1, "F 2p": 1, "the rest": 2}, "shares_of_the_lowest_empty_state_percent": {"Hf 5d": 80, "Se 4p": 9, "Tl 6p": 3, "the rest": 7}}, "ground_state": {"method": "r²SCAN+rVV10", "program": "our DFT code", "energy_above_hull_meV_per_atom": 46, "magnetic_order": "none"}, "notes_on_the_results": {"notes": ["The remaining notes are on the crystal's structure and ground state.", "The crystal's relaxation moved far from the starting structure."]}, "run_times": {"this_property": ["Our DFT code, r²SCAN+rVV10 single point with density of states (10 atoms, 84 k-points, 840-point k-mesh for the density of states): 51 s on 16 vCPUs (Intel Xeon)."]}}